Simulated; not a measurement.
{"formula": "Cd3SeS2", "space_group": "Fdd2", "property": "Raman spectrum", "method": {"name": "harmonic modes at Γ, from force constants by displacements in r²SCAN+rVV10, and Born charges and Raman tensors by perturbation theory in r²SCAN, with Placzek's formula for a powder's areas at 532 nm and 300 K, off resonance", "program": "The DFT code, with our own scripts for the modes, their symmetries and their areas", "known_error": "In our tests on 40 insulators, half of 110 measured Raman lines were met within 1.4%, and nine in ten within 7%; the line of largest area was the one that is measured strongest in 8 of 10 crystals (whose spectra we took from memory), and no efficiency was set against a measured one."}, "notes": ["Strongest means of largest area. Widths aren't calculated, and a narrow line may stand taller.", "Only a few kinds of bond are examined in naming a mode's motion, so it may also stretch others.", "Polar modes are given at their transverse frequencies, with only the Raman area that is scattered within about 15 cm⁻¹ of those. Their longitudinal and oblique waves scatter at other frequencies, and are left out of the lines, the total and the shares.", "Stability away from Γ wasn't calculated.", "The remaining notes are on the crystal's structure and ground state.", "The gap in r²SCAN+rVV10 is typically 20 to 30% too narrow, by our tests."], "caution": "Some of these results are doubtful; see the notes after them.", "structure": {"cell": {"a": 8.391, "b": 25.18, "c": 11.857}, "sites": [["Cd", "16b", 0.0003, 0.2462, 0], ["Cd", "16b", 0.007, 0.0815, 0.5045], ["Cd", "16b", 0.0073, 0.4174, 0.5066], ["Se", "16b", 0.0007, 0.3317, 0.1283], ["S", "8a", 0, 0, 0.1292], ["S", "8a", 0, 0, 0.6293], ["S", "16b", 0.0004, 0.1656, 0.1284]], "relaxed_in": "r²SCAN+rVV10", "starting_structure": "a calculated one from the Alexandria database"}, "values": {"lines_allowed_by_symmetry": 69, "strongest_line_cm-1": 247, "strongest_line_percent_of_area": 12, "strongest_line_efficiency_1e-9_per_cm_per_sr": 32, "total_efficiency_1e-9_per_cm_per_sr": 270, "lines": [{"frequency_cm-1": 30, "symmetry": "A1", "area_percent_of_strongest": null, "kinetic_energy_and_motion": "Cd 69%, Se 24%"}, {"frequency_cm-1": 31, "symmetry": "B2", "area_percent_of_strongest": null, "kinetic_energy_and_motion": "Cd 76%"}, {"frequency_cm-1": 40, "symmetry": "A2", "area_percent_of_strongest": null, "kinetic_energy_and_motion": "Cd 74%, Se 20%"}, {"frequency_cm-1": 41, "symmetry": "B1", "area_percent_of_strongest": null, "kinetic_energy_and_motion": "Cd 74%, Se 20%"}, {"frequency_cm-1": 41, "symmetry": "B2", "area_percent_of_strongest": null, "kinetic_energy_and_motion": "Cd 76%, Se 16%"}, {"frequency_cm-1": 42, "symmetry": "A1", "area_percent_of_strongest": null, "kinetic_energy_and_motion": "Cd 80%"}, {"frequency_cm-1": 44, "symmetry": "B1", "area_percent_of_strongest": null, "kinetic_energy_and_motion": "Cd 77%, Se 19%"}, {"frequency_cm-1": 45, "symmetry": "A2", "area_percent_of_strongest": null, "kinetic_energy_and_motion": "Cd 81%"}, {"frequency_cm-1": 46, "symmetry": "B2", "area_percent_of_strongest": null, "kinetic_energy_and_motion": "Cd 82%"}, {"frequency_cm-1": 47, "symmetry": "B1", "area_percent_of_strongest": null, "kinetic_energy_and_motion": "Cd 83%"}, {"frequency_cm-1": 48, "symmetry": "A2", "area_percent_of_strongest": null, "kinetic_energy_and_motion": "Cd 77%, Se 17%"}, {"frequency_cm-1": 51, "symmetry": "B1", "area_percent_of_strongest": "<1", "kinetic_energy_and_motion": "Cd 82%"}, {"frequency_cm-1": 53, "symmetry": "A1", "area_percent_of_strongest": 13, "kinetic_energy_and_motion": "Cd 77%, Se 17%"}, {"frequency_cm-1": 54, "symmetry": "B2", "area_percent_of_strongest": 7, "kinetic_energy_and_motion": "Cd 83%"}, {"frequency_cm-1": 55, "symmetry": "A2", "area_percent_of_strongest": "<1", "kinetic_energy_and_motion": "Cd 81%"}, {"frequency_cm-1": 56, "symmetry": "B1", "area_percent_of_strongest": 1, "kinetic_energy_and_motion": "Cd 86%"}, {"frequency_cm-1": 58, "symmetry": "B2", "area_percent_of_strongest": 7, "kinetic_energy_and_motion": "Cd 88%"}, {"frequency_cm-1": 58, "symmetry": "B1", "area_percent_of_strongest": 13, "kinetic_energy_and_motion": "Cd 88%"}, {"frequency_cm-1": 67, "symmetry": "A1", "area_percent_of_strongest": 4, "kinetic_energy_and_motion": "Cd 83%"}, {"frequency_cm-1": 68, "symmetry": "A2", "area_percent_of_strongest": "<1", "kinetic_energy_and_motion": "Cd 83%"}, {"frequency_cm-1": 70, "symmetry": "A1", "area_percent_of_strongest": 2, "kinetic_energy_and_motion": "Cd 88%"}, {"frequency_cm-1": 71, "symmetry": "B2", "area_percent_of_strongest": 1, "kinetic_energy_and_motion": "Cd 87%"}, {"frequency_cm-1": 92, "symmetry": "A2", "area_percent_of_strongest": "<1", "kinetic_energy_and_motion": "Cd 78%"}, {"frequency_cm-1": 94, "symmetry": "B1", "area_percent_of_strongest": "<1", "kinetic_energy_and_motion": "Cd 83%"}, {"frequency_cm-1": 127, "symmetry": "A1", "area_percent_of_strongest": 96, "kinetic_energy_and_motion": "Cd 94%"}, {"frequency_cm-1": 128, "symmetry": "B2", "area_percent_of_strongest": 2, "kinetic_energy_and_motion": "Cd 96%"}, {"frequency_cm-1": 128, "symmetry": "A2", "area_percent_of_strongest": "<1", "kinetic_energy_and_motion": "Cd 93%"}, {"frequency_cm-1": 129, "symmetry": "B1", "area_percent_of_strongest": "<1", "kinetic_energy_and_motion": "Cd 95%"}, {"frequency_cm-1": 131, "symmetry": "B2", "area_percent_of_strongest": "<1", "kinetic_energy_and_motion": "Cd 95%"}, {"frequency_cm-1": 133, "symmetry": "A1", "area_percent_of_strongest": 31, "kinetic_energy_and_motion": "Cd 97%"}, {"frequency_cm-1": 135, "symmetry": "A2", "area_percent_of_strongest": "<1", "kinetic_energy_and_motion": "Cd 99%"}, {"frequency_cm-1": 136, "symmetry": "A1", "area_percent_of_strongest": 9, "kinetic_energy_and_motion": "Cd 99%"}, {"frequency_cm-1": 147, "symmetry": "A2", "area_percent_of_strongest": "<1", "kinetic_energy_and_motion": "Cd 100%"}, {"frequency_cm-1": 177, "symmetry": "A1", "area_percent_of_strongest": 54, "kinetic_energy_and_motion": "Se 65%, Cd 33%; stretches Cd–Se"}, {"frequency_cm-1": 177, "symmetry": "B2", "area_percent_of_strongest": 62, "kinetic_energy_and_motion": "Se 72%, Cd 27%; stretches Cd–Se"}, {"frequency_cm-1": 178, "symmetry": "B1", "area_percent_of_strongest": 49, "kinetic_energy_and_motion": "Se 68%, Cd 30%; stretches Cd–Se"}, {"frequency_cm-1": 180, "symmetry": "A1", "area_percent_of_strongest": 10, "kinetic_energy_and_motion": "Se 68%, Cd 30%; stretches Cd–Se"}, {"frequency_cm-1": 180, "symmetry": "B1", "area_percent_of_strongest": 12, "kinetic_energy_and_motion": "Se 69%, Cd 30%; stretches Cd–Se"}, {"frequency_cm-1": 181, "symmetry": "B2", "area_percent_of_strongest": "<1", "kinetic_energy_and_motion": "Se 73%, Cd 26%; stretches Cd–Se"}, {"frequency_cm-1": 182, "symmetry": "A2", "area_percent_of_strongest": "<1", "kinetic_energy_and_motion": "Se 74%, Cd 26%; stretches Cd–Se"}, {"frequency_cm-1": 186, "symmetry": "A2", "area_percent_of_strongest": 2, "kinetic_energy_and_motion": "Se 74%, Cd 25%; stretches Cd–Se"}, {"frequency_cm-1": 187, "symmetry": "A1", "area_percent_of_strongest": 5, "kinetic_energy_and_motion": "Se 73%, Cd 26%; stretches Cd–Se"}, {"frequency_cm-1": 187, "symmetry": "B2", "area_percent_of_strongest": 6, "kinetic_energy_and_motion": "Se 73%, Cd 25%; stretches Cd–Se"}, {"frequency_cm-1": 189, "symmetry": "B1", "area_percent_of_strongest": 3, "kinetic_energy_and_motion": "Se 73%, Cd 25%; stretches Cd–Se"}, {"frequency_cm-1": 192, "symmetry": "A2", "area_percent_of_strongest": "<1", "kinetic_energy_and_motion": "Se 68%, Cd 30%; stretches Cd–Se"}, {"frequency_cm-1": 247, "symmetry": "B1", "area_percent_of_strongest": 100, "kinetic_energy_and_motion": "S 81%, Cd 15%; stretches Cd–S"}, {"frequency_cm-1": 248, "symmetry": "A1", "area_percent_of_strongest": 77, "kinetic_energy_and_motion": "S 81%, Cd 17%; stretches Cd–S"}, {"frequency_cm-1": 248, "symmetry": "B2", "area_percent_of_strongest": 87, "kinetic_energy_and_motion": "S 83%; stretches Cd–S"}, {"frequency_cm-1": 250, "symmetry": "B2", "area_percent_of_strongest": 19, "kinetic_energy_and_motion": "S 82%, Cd 16%; stretches Cd–S"}, {"frequency_cm-1": 259, "symmetry": "B1", "area_percent_of_strongest": 9, "kinetic_energy_and_motion": "S 85%; stretches Cd–S"}, {"frequency_cm-1": 261, "symmetry": "A2", "area_percent_of_strongest": "<1", "kinetic_energy_and_motion": "S 85%; stretches Cd–S"}, {"frequency_cm-1": 261, "symmetry": "A1", "area_percent_of_strongest": 20, "kinetic_energy_and_motion": "S 85%; stretches Cd–S"}, {"frequency_cm-1": 262, "symmetry": "A2", "area_percent_of_strongest": 3, "kinetic_energy_and_motion": "S 86%; stretches Cd–S"}, {"frequency_cm-1": 265, "symmetry": "B1", "area_percent_of_strongest": 2, "kinetic_energy_and_motion": "S 90%; stretches Cd–S"}, {"frequency_cm-1": 266, "symmetry": "B2", "area_percent_of_strongest": 2, "kinetic_energy_and_motion": "S 90%; stretches Cd–S"}, {"frequency_cm-1": 268, "symmetry": "B1", "area_percent_of_strongest": 2, "kinetic_energy_and_motion": "S 90%; stretches Cd–S"}, {"frequency_cm-1": 270, "symmetry": "B2", "area_percent_of_strongest": 1, "kinetic_energy_and_motion": "S 93%; stretches Cd–S"}, {"frequency_cm-1": 271, "symmetry": "A1", "area_percent_of_strongest": 8, "kinetic_energy_and_motion": "S 92%; stretches Cd–S"}, {"frequency_cm-1": 278, "symmetry": "A2", "area_percent_of_strongest": 4, "kinetic_energy_and_motion": "S 88%; stretches Cd–S"}, {"frequency_cm-1": 279, "symmetry": "A1", "area_percent_of_strongest": 3, "kinetic_energy_and_motion": "S 90%; stretches Cd–S"}, {"frequency_cm-1": 280, "symmetry": "B2", "area_percent_of_strongest": 14, "kinetic_energy_and_motion": "S 88%; stretches Cd–S"}, {"frequency_cm-1": 281, "symmetry": "A2", "area_percent_of_strongest": 9, "kinetic_energy_and_motion": "S 90%; stretches Cd–S"}, {"frequency_cm-1": 282, "symmetry": "B1", "area_percent_of_strongest": 20, "kinetic_energy_and_motion": "S 88%; stretches Cd–S"}, {"frequency_cm-1": 283, "symmetry": "A1", "area_percent_of_strongest": 6, "kinetic_energy_and_motion": "S 91%; stretches Cd–S"}, {"frequency_cm-1": 284, "symmetry": "A2", "area_percent_of_strongest": "<1", "kinetic_energy_and_motion": "S 96%; stretches Cd–S"}, {"frequency_cm-1": 286, "symmetry": "B1", "area_percent_of_strongest": 3, "kinetic_energy_and_motion": "S 93%; stretches Cd–S"}, {"frequency_cm-1": 287, "symmetry": "B2", "area_percent_of_strongest": 6, "kinetic_energy_and_motion": "S 92%; stretches Cd–S"}, {"frequency_cm-1": 292, "symmetry": "B2", "area_percent_of_strongest": 59, "kinetic_energy_and_motion": "S 94%; stretches Cd–S"}, {"frequency_cm-1": 294, "symmetry": "B1", "area_percent_of_strongest": 11, "kinetic_energy_and_motion": "S 88%; stretches Cd–S"}], "optical_modes_by_where_symmetry_allows_them": {"Raman": "17A2", "Raman and infrared": "16A1 + 18B1 + 18B2"}, "mean_electronic_permittivity": 5.83}, "ground_state": {"method": "r²SCAN+rVV10", "program": "dft", "energy_above_hull_meV_per_atom": 5, "magnetic_order": "none"}, "notes_on_the_results": {"notes": ["Its lines under 50 cm⁻¹ aren't counted among the strongest, in the shares or in the efficiencies. They lie close to the laser's own line, and their areas go nearly as the inverse square of an unsure frequency. As calculated, and in percent of the strongest line above 50 cm⁻¹, those areas are under 1 at 30, under 1 at 31, 3 at 40, 2 at 41, under 1 at 41, 1 at 42, under 1 at 44, under 1 at 45, under 1 at 46, 2 at 47 and under 1 at 48 cm⁻¹.", "The line at 127 cm⁻¹ is 96% as strong as the strongest, so a small error could make them change places.", "A spectrum might not resolve the strongest and the lines at 247.5 and 247.6 cm⁻¹. As one line, they would have an efficiency of 84.1 × 10⁻⁹ per cm and steradian, but only vibrations that symmetry makes equal count as one line here.", "In the vibration at 247 cm⁻¹, with the largest move of an atom taken as 0.1 Å, the first-order changes of length include −0.10 to +0.10 Å for Cd–S (2.53 to 2.54 Å long).", "For the three strongest lines above 50 cm⁻¹, the sites with at least 15% of the kinetic energy are: S3 (32%), S1 (30%) and S2 (19%) in the B1 line at 247 cm⁻¹; Cd1 (35%), Cd3 (31%) and Cd2 (28%) in the A1 line at 127 cm⁻¹; S3 (46%) and S1 (30%) in the B2 line at 248 cm⁻¹. An element's sites are numbered in the structure's order.", "With a least direct gap of only 1.32 eV in r²SCAN+rVV10, the Raman strengths are rough, and in our test a gap of 1.2 eV gave ZnO the wrong strongest line. They grow fast as a gap narrows, so any error in the gap shows in them, and a laser of 2.33 eV that is near the real gap, or above it, gives other strengths, by resonance."]}, "run_times": {"this_property": ["r²SCAN+rVV10 finite-difference Γ-point phonons with their ground state (24 atoms, 48 k-points): 8.5 min on 16 vCPUs (AMD EPYC).", "r²SCAN DFPT permittivity and Born charges with their ground state (24 atoms, 48 k-points, 160-point k-mesh for the density and further k-points of its own for the field's response): 4.7 min on 16 vCPUs (AMD EPYC).", "r²SCAN DFPT Raman tensors and χ⁽²⁾ with their ground state (24 atoms, 4×4×4 k-mesh, 6×6×6 k-mesh for the density and further k-points of its own for the field's response): 38 min on 16 vCPUs (Intel Xeon).", "Together these used 14 vCPU-hours."]}}